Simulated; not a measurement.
{"formula": "SrLa7", "space_group": "Immm", "property": "magnetic ground state among collinear orders", "method": {"name": "r²SCAN", "program": "dft", "known_error": "On metals with no moment on V to Ni or in an f shell in our tests, it told rightly whether a magnet has a net moment or is an antiferromagnet in 4 of 7, gave moments to 7 of 18 that have no magnetic order, and made weak magnets' moments several times too large. Its competing phases and elements may have used any of our builds. Put on one zero, their energies agreed within 0.13 meV per atom in nine of ten, but about one magnetic run in fifty ended in another state."}, "notes": ["The moments are spins alone, and a site's is that within a sphere whose radius is about 0.4 of its atom's shortest bond.", "A label such as La2 counts that element's sites, in the structure's order.", "r²SCAN can give a metal moments that are too large, or that the real one lacks, and can choose the wrong order."], "caution": "Some of these results are doubtful; see the notes after them.", "values": {"magnetic_order": "antiferromagnetic", "kind_of_order_is_decided_in_this_method": true, "net_moment_μB_per_formula_unit": 0.0}, "structure": {"cell": {"a": 3.798, "b": 11.89, "c": 14.433}, "sites": [["Sr", "2a", 0, 0, 0], ["La", "2d", 0.5, 0, 0.5], ["La", "4j", 0.5, 0, 0.25], ["La", "8l", 0, 0.2264, 0.3667]], "relaxed_in": "r²SCAN", "starting_structure": "a calculated one from the Alexandria database"}, "ground_state": {"method": "r²SCAN", "program": "dft", "energy_above_hull_meV_per_atom": 34}, "notes_on_the_results": {"notes": ["By their coarse meshes of k-points, the list's energies can be several meV off.", "Spins are parallel out to 3.91 Å, and opposed in all of the La3–La3 pairs at 6.62 Å and in none at 6.64 Å. The spins form (011) layers 2.6 to 6.6 Å apart, two up and two down.", "This is the lowest state found from five collinear starts. The list's distances and energies, per magnetic atom, are from rougher runs with fewer k-points, on the structure relaxed from parallel spins. The order that ends lowest has all of La3–La3 at 6.56 Å and none at 6.60 Å opposed. With the two compared states relaxed and with the full k-points, this state lies 52 meV per magnetic atom below the state whose large Sr spins are parallel. The list leaves out the state without moments, which lies at +16.4. The atoms that count as magnetic here are 2/7 of the La.", "In its magnetic order, a distortion strains the crystal by up to 0.4% and shifts atoms by up to 0.07 Å, which is averaged out in the structure that is given."]}}